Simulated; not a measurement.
{"formula": "NpIr2", "space_group": "Fd-3m", "property": "plasma frequency and Fermi velocity", "method": {"name": "r²SCAN", "program": "The DFT code and BoltzTraP2 26.3.1", "known_error": "In our tests on 28 metals, its plasma frequencies missed the measured ones by 13% in the median and were mostly too high, most of all in the magnets Fe and FeSn, at 1.7 and 2.6 times the measured."}, "notes": ["BoltzTraP2 interpolated the bands from 165 irreducible k-points. The sums over the Fermi surface are at 300 K, without spin–orbit coupling. The plasma frequency is Drude's, unscreened. All electrons are taken to have one mean free path λ, which isn't calculated. Correlations that make electrons heavier are left out.", "In reality an actinide's 5f bands are much changed by spin–orbit coupling and by correlation, which are left out, so these figures are only a rough guide wherever those bands reach the Fermi level.", "These are the figures of the magnetic order that is given, and can change much with that order.", "The remaining notes are on the crystal's structure and ground state.", "A partly filled 5f shell has several states in r²SCAN, and a calculation can end in one that is up to 0.1 eV per atom above the lowest, with another gap and another ranking of the magnetic orders. In our tests, r²SCAN's volumes for metals with moments on uranium, plutonium or americium ran from 6% too small to 15% too large.", "The ground state's moments on neptunium are the spins alone, without the orbital moments that spin–orbit coupling brings. The real moments on neptunium, and their order, may be quite different, and in many such metals they vanish.", "DFT can miss strong correlation in the 5f bands of neptunium, so the real states at the Fermi level may be quite different.", "r²SCAN can give a metal moments that are too large, or that the real one lacks, and can choose the wrong order."], "values": {"plasma_frequency_eV": 3.6, "rms_fermi_velocity_1e5_m_per_s": 2.76, "resistivity_times_mean_free_path_1e-16_ohm_m2": 11.5, "spin_polarisation_of_current_percent": 5}, "structure": {"origin_choice": 2, "cell": {"a": 7.569}, "sites": [["Np", "8a", 0.125, 0.125, 0.125], ["Ir", "16d", 0.5, 0.5, 0.5]], "relaxed_in": "r²SCAN", "starting_structure": "a measured one from the Crystallography Open Database"}, "ground_state": {"method": "r²SCAN", "program": "dft", "energy_above_hull_meV_per_atom": 0, "magnetic_order": "ferromagnetic"}, "notes_on_the_results": {"notes": ["The mean plasma frequency is 2.61 eV for the majority spin and 2.47 eV for the minority spin, which add in squares. In these sums the two spins have 0.85 and 0.32 states per eV and atom, with root-mean-square velocities of 2.35 and 3.62 × 10⁵ m/s. With one relaxation time, the current's spin polarisation is 5%, in favour of the majority spin."]}, "run_times": {"this_property": ["r²SCAN single point with band energies, 2 runs (6 atoms, 1,024 k-points, spin-polarised): 41 s (bands at 35 k-points) and 44 s (bands at 72 k-points) on 4 vCPUs (AMD EPYC).", "r²SCAN single point with band energies, 3 runs (6 atoms, 1,024 k-points, spin-polarised): from 16 s (bands at 165 k-points) to 24 s (bands at 320 k-points) on 16 vCPUs (AMD EPYC), summing to 62 s.", "BoltzTraP2, band interpolation and Boltzmann transport, 3 runs (6 atoms): from 6 s (16 bands, 35 irreducible k-points) to 8 s (16 bands, 165 irreducible k-points) on 4 vCPUs (Intel Xeon), summing to 20 s.", "Together these used 24 vCPU-minutes."]}}